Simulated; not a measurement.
{"formula": "Sr2MnPaO6", "space_group": "I4/mmm", "property": "effective masses", "method": {"name": "r²SCAN+U without spin–orbit coupling or phonons, as the bare bands' conductivity masses, averaged over each edge's carriers at 300 K", "program": "The DFT code and BoltzTraP2 26.3.1", "known_error": "We have no test on magnets or on f bands, whose masses depend strongly on the functional and the U."}, "notes": ["A carrier's mass is the harmonic mean over directions.", "The distance to the next band is the least at one k-point, among the states within 0.1 eV of the edge.", "The moments are held in their order, which a real crystal may have lost at 300 K. Another order, even of nearly the same energy, can halve or double a heavy mass.", "Values are capped at 50 mₑ. A heavier mass is only rough, and the interpolation's noise can make it far too light.", "These masses can depend strongly on the U, and with the same U two codes differed by a quarter in one of our tests. Real carriers in such a crystal may hop as small polarons, which are left out.", "In reality an actinide's 5f bands are much changed by spin–orbit coupling and by correlation, which are left out, so the figures for any edge that is made of them are only a rough guide.", "The remaining notes are on the crystal's structure and ground state.", "Few compounds of Pa have been made, so a missing competing phase is likelier than usual.", "In our tests on oxides, the gap in r²SCAN with a U missed measured ones by 0.5 eV on average, and was about as often too wide as too narrow.", "r²SCAN+U can choose the wrong magnetic order, or give one to a crystal that really has none.", "With a U, an order of the d orbitals can distort a crystal far more than it really does."], "caution": "Some of these results are doubtful; see the notes after them.", "structure": {"cell": {"a": 5.767, "c": 8.605}, "sites": [["Sr", "4d", 0, 0.5, 0.25], ["Mn", "2a", 0, 0, 0], ["Pa", "2b", 0, 0, 0.5], ["O", "4e", 0, 0, 0.2549], ["O", "8h", 0.2351, 0.2351, 0]], "relaxed_in": "r²SCAN+U (U = 1.7 eV on Mn)", "starting_structure": "a guess, made by putting other elements into a known structure and scaling its cell"}, "values": {"electron_mass_mₑ": 2.4, "electron_masses_by_direction_mₑ": {"in the ab plane": 1.6, "along c": "over 50"}, "electron_density_of_states_mass_mₑ": 5.7, "effective_density_of_conduction_states_at_300_K_per_cm3": 3.4e+20, "distance_to_the_next_conduction_band_of_its_spin_eV": 0.73, "hole_mass_mₑ": 1.4, "hole_masses_by_direction_mₑ": {"in the ab plane": 3.9, "along c": 0.58}, "hole_density_of_states_mass_mₑ": 3.2, "effective_density_of_valence_states_at_300_K_per_cm3": 1.4e+20, "distance_to_the_next_valence_band_of_its_spin_eV": 1.72}, "ground_state": {"method": "r²SCAN+U", "program": "dft", "energy_above_hull_meV_per_atom": 81, "magnetic_order": "antiferromagnetic"}, "notes_on_the_results": {"notes": ["Electrons: 1.63 mₑ in the ab plane and 1900 along c, with a harmonic mean of 2.44. Their density-of-states mass, with all bands and valleys, is 5.69 mₑ. At the edge's own wavevector, the next band of its spin lies 0.84 eV higher. Among the states within 0.1 eV of the edge, that vertical distance falls to about 0.73 eV.", "The gap of these bands, 1.42 eV, is well under HSE06's, 2.93, but HSE06 can overstate the gaps of such compounds, so either may be the nearer.", "The magnetic cell is twice as large as the crystal's primitive cell. That folds the bands, so the next band can be the same one, brought from another wavevector.", "The remaining notes are on the crystal's structure and ground state.", "The crystal's relaxation began in space group Fm-3m with 10 atoms in the primitive cell, and didn't keep that symmetry."]}, "run_times": {"this_property": ["r²SCAN+U single point with band energies, 5 runs (20 atoms, 216 k-points, spin-polarised): from 69 s (bands at 42 k-points) to 2.9 min (bands at 320 k-points) on 16 vCPUs (Intel Xeon), summing to 10 min.", "BoltzTraP2, band interpolation and Boltzmann transport (20 atoms, 4 bands, 515 irreducible k-points): 5 s on 4 vCPUs (Intel Xeon).", "Together these used 2.7 vCPU-hours."]}}